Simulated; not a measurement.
{"formula": "SiP2", "space_group": "Pa-3", "property": "formation and cohesive energy", "units": {"formation energy": "eV per atom", "cohesive energy": "eV per atom"}, "notes": ["The measured volume is a single paper's, mostly at room temperature, and other papers' can differ from it by 1 or 2%.", "These energies are for 0 K, without zero-point motion, and without spin–orbit coupling unless their method names it.", "The starting structure is a measured one from the Crystallography Open Database, with 12 atoms in the primitive cell.", "A method without structure_from relaxed the crystal itself. Its time sums all of its runs on this crystal, with any search of magnetic orders. A method with structure_from starts from that ground state, whose runs its time leaves out, and so does one with relaxed_again_from, which then relaxes the crystal by its own method. Runs on elements and free atoms, which many crystals share, are mostly left out too. Machines differ, so like runs' times can differ severalfold. K-points are counted before symmetry."], "calculated": {"the local density approximation": [{"method": "LDA", "program": "our DFT code", "notes": ["Its PAW files were made for PBE, and in tests two programs' LDA formation energies typically differed by 0.01 eV per atom, and by 0.02 in oxides."], "values": {"formation energy": -0.217}, "volume_above_measured_percent": -1.4, "vCPU_hours": 0.034, "longest_run": "Our DFT code, LDA relaxation (12 atoms, 250 k-points, 5 steps): 7 s on 4 vCPUs (AMD EPYC)"}], "GGAs": [{"method": "AM05", "program": "VASP 6.6.1", "values": {"formation energy": -0.218}, "volume_above_measured_percent": -0.6}, {"method": "BLYP", "program": "our DFT code", "values": {"formation energy": 0.053}, "volume_above_measured_percent": 9.7, "vCPU_hours": 0.11, "longest_run": "Our DFT code, BLYP single point with band energies (12 atoms, 250 k-points, bands at 228 k-points): 16 s on 16 vCPUs (Intel Xeon)"}, {"method": "PBE", "program": "VASP 6.6.1", "values": {"formation energy": -0.138}, "volume_above_measured_percent": 2.9}, {"method": "PBE", "program": "our DFT code", "values": {"formation energy": -0.14}, "volume_above_measured_percent": 2.8, "vCPU_hours": 0.034, "longest_run": "Our DFT code, PBE relaxation (12 atoms, 250 k-points, 5 steps): 7 s on 4 vCPUs (AMD EPYC)"}, {"method": "PBEsol", "program": "our DFT code", "values": {"formation energy": -0.214}, "volume_above_measured_percent": 0.0, "vCPU_hours": 0.037, "longest_run": "Our DFT code, PBEsol relaxation (12 atoms, 250 k-points, 5 steps): 7 s on 4 vCPUs (AMD EPYC)"}, {"method": "PBEsol", "program": "VASP 6.6.1", "values": {"formation energy": -0.213}, "volume_above_measured_percent": 0.1}, {"method": "revPBE", "program": "our DFT code", "values": {"formation energy": -0.096}, "volume_above_measured_percent": 4.0, "vCPU_hours": 0.037, "longest_run": "Our DFT code, revPBE relaxation (12 atoms, 250 k-points, 5 steps): 7 s on 4 vCPUs (AMD EPYC)"}, {"method": "RPBE", "program": "our DFT code", "values": {"formation energy": -0.08}, "volume_above_measured_percent": 4.5, "vCPU_hours": 0.036, "longest_run": "Our DFT code, RPBE relaxation (12 atoms, 250 k-points, 5 steps): 7 s on 4 vCPUs (AMD EPYC)"}], "GGAs with dispersion forces": [{"method": "BEEF-vdW", "program": "VASP 6.6.1", "values": {"formation energy": -0.103}, "volume_above_measured_percent": 2.5}, {"method": "optB86b-vdW", "program": "VASP 6.6.1", "values": {"formation energy": -0.164}, "volume_above_measured_percent": 2.4}, {"method": "optB88-vdW", "program": "VASP 6.6.1", "values": {"formation energy": -0.108}, "volume_above_measured_percent": 4.5}, {"method": "PBE+D3", "program": "our DFT code", "values": {"formation energy": -0.232}, "volume_above_measured_percent": -1.2, "vCPU_hours": 0.037, "longest_run": "Our DFT code, PBE+D3 relaxation (12 atoms, 250 k-points, 5 steps): 7 s on 4 vCPUs (AMD EPYC)"}, {"method": "rev-vdW-DF2", "program": "VASP 6.6.1", "values": {"formation energy": -0.16}, "volume_above_measured_percent": 2.5}, {"method": "revPBE+D3", "program": "our DFT code", "values": {"formation energy": -0.29}, "volume_above_measured_percent": -3.8, "vCPU_hours": 0.038, "longest_run": "Our DFT code, revPBE+D3 relaxation (12 atoms, 250 k-points, 5 steps): 7 s on 4 vCPUs (AMD EPYC)"}, {"method": "rVV10", "program": "VASP 6.6.1", "values": {"formation energy": -0.067}, "volume_above_measured_percent": 6.1}, {"method": "vdW-DF-cx", "program": "VASP 6.6.1", "values": {"formation energy": -0.198}, "volume_above_measured_percent": 1.3}, {"method": "vdW-DF2", "program": "VASP 6.6.1", "values": {"formation energy": 0.077}, "volume_above_measured_percent": 12.9}, {"method": "vdW-DF3-opt2", "program": "VASP 6.6.1", "values": {"formation energy": -0.166}, "volume_above_measured_percent": 2.2}], "meta-GGAs": [{"method": "LAK", "program": "VASP 6.6.1", "values": {"formation energy": -0.04}, "volume_above_measured_percent": 2.7}, {"method": "MS2", "program": "VASP 6.6.1", "values": {"formation energy": -0.157}, "volume_above_measured_percent": -1.0}, {"method": "OFR2", "program": "VASP 6.6.1", "notes": ["In our tests this functional took one or more elements, which it isn't run on, to energies that seem too low by over 0.1 eV per atom. A compound could do the same."], "values": {"formation energy": -0.147}, "volume_above_measured_percent": 1.6}, {"method": "revTPSS", "program": "VASP 6.6.1", "notes": ["In our tests this functional took one or more elements, which it isn't run on, to energies that seem too low by over 0.1 eV per atom. A compound could do the same."], "values": {"formation energy": -0.192}, "volume_above_measured_percent": -0.1}, {"method": "r²SCAN", "program": "our DFT code", "values": {"formation energy": -0.144, "cohesive energy": 3.96}, "volume_above_measured_percent": 1.8, "vCPU_hours": 0.1, "longest_run": "Our DFT code, r²SCAN single point with band energies (12 atoms, 250 k-points, bands at 69 k-points): 9 s on 4 vCPUs (AMD EPYC)"}, {"method": "r²SCAN", "program": "VASP 6.6.1", "values": {"formation energy": -0.138, "cohesive energy": 3.96}, "volume_above_measured_percent": 1.7}, {"method": "r²SCAN", "program": "ABINIT 10.8.3", "values": {"formation energy": -0.145}, "volume_above_measured_percent": 1.8}, {"method": "r²SCAN+D3", "program": "our DFT code", "values": {"formation energy": -0.191}, "volume_above_measured_percent": 0.0, "vCPU_hours": 0.1, "longest_run": "Our DFT code, r²SCAN+D3 single point with band energies (12 atoms, 250 k-points, bands at 69 k-points): 8 s on 4 vCPUs (AMD EPYC)"}, {"method": "r²SCAN+D4", "program": "our DFT code", "values": {"formation energy": -0.179}, "volume_above_measured_percent": 0.6, "vCPU_hours": 0.16, "longest_run": "Our DFT code, r²SCAN+D4 single point with band energies (12 atoms, 250 k-points, bands at 249 k-points): 19 s on 16 vCPUs (Intel Xeon)"}, {"method": "r²SCAN+rVV10", "program": "our DFT code", "values": {"formation energy": -0.172, "cohesive energy": 4.14}, "volume_above_measured_percent": 1.2, "vCPU_hours": 0.15, "longest_run": "Our DFT code, r²SCAN+rVV10 single point with band energies (12 atoms, 250 k-points, bands at 69 k-points): 12 s on 16 vCPUs (Intel Xeon)"}, {"method": "r²SCAN-L", "program": "VASP 6.6.1", "notes": ["In our tests this functional took one or more elements, which it isn't run on, to energies that seem too low by over 0.1 eV per atom. A compound could do the same."], "values": {"formation energy": -0.095}, "volume_above_measured_percent": 2.0}, {"method": "SCAN", "program": "VASP 6.6.1", "values": {"formation energy": -0.145}, "volume_above_measured_percent": 0.9}], "hybrid functionals": [{"method": "B3LYP", "program": "our DFT code", "values": {"formation energy": 0.034}, "volume_above_measured_percent": 5.1, "vCPU_hours": 0.48, "longest_run": "Our DFT code, B3LYP relaxation (12 atoms, 54 k-points, 4 steps): 95 s on 16 vCPUs (AMD EPYC)"}, {"method": "HSE06", "program": "our DFT code", "values": {"formation energy": -0.154}, "volume_above_measured_percent": 0.0, "vCPU_hours": 0.17, "longest_run": "Our DFT code, HSE06 relaxation (12 atoms, 54 k-points, 4 steps): 27 s on 16 vCPUs (AMD EPYC)"}, {"method": "HSE06", "program": "VASP 6.6.1", "values": {"formation energy": -0.149}, "volume_above_measured_percent": -0.1}, {"method": "HSE06+D3", "program": "our DFT code", "values": {"formation energy": -0.261}, "volume_above_measured_percent": -3.8, "vCPU_hours": 0.48, "longest_run": "Our DFT code, HSE06+D3 relaxation (12 atoms, 54 k-points, 5 steps): 93 s on 16 vCPUs (AMD EPYC)"}, {"method": "HSEsol", "program": "our DFT code", "values": {"formation energy": -0.2}, "volume_above_measured_percent": -1.5, "vCPU_hours": 0.33, "longest_run": "Our DFT code, HSEsol relaxation (12 atoms, 54 k-points, 4 steps): 63 s on 16 vCPUs (Intel Xeon)"}, {"method": "PBE0", "program": "our DFT code", "values": {"formation energy": -0.145}, "volume_above_measured_percent": -0.1, "vCPU_hours": 0.19, "longest_run": "Our DFT code, PBE0 relaxation (12 atoms, 54 k-points, 4 steps): 30 s on 16 vCPUs (AMD EPYC)"}, {"method": "r²SCAN0", "program": "our DFT code", "values": {"formation energy": -0.139}, "volume_above_measured_percent": -0.2, "vCPU_hours": 0.35, "longest_run": "Our DFT code, r²SCAN0 relaxation (12 atoms, 54 k-points, 4 steps): 67 s on 16 vCPUs (Intel Xeon)"}, {"method": "r²SCANh", "program": "our DFT code", "values": {"formation energy": -0.142}, "volume_above_measured_percent": 1.0, "vCPU_hours": 0.19, "longest_run": "Our DFT code, r²SCANh relaxation (12 atoms, 54 k-points, 4 steps): 30 s on 16 vCPUs (AMD EPYC)"}]}, "notes_on_the_results": {"notes_on_several_methods": [{"methods": ["MS2", "OFR2", "revTPSS", "r²SCAN in our DFT code", "r²SCAN-L", "SCAN", "HSE06 in our DFT code"], "note": "Its formation energy is from Si (space group Fd-3m) and black P (space group Cmce; measured enthalpies usually start from red P or else from white P, which lies higher)."}]}}